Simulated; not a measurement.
{"formula": "SrCaCrF7", "space_group": "Pnma", "property": "surface energy and band edges", "of": {"face": "(1 0 0)", "termination": "F, with CaF4 at 0.63 Å beneath it as cut"}, "method": {"name": "r²SCAN+U (U = 1 eV on Cr) on a slab, with HSE06 for the band edges that are marked so", "program": "dft", "known_error": "Magnets with a gap are untested, and on ten faces of other crystals ionisation energies were on average 0.8 eV too low in r²SCAN and 0.4 eV off in HSE06, and up to 1.7 and 1.1 too low. No slab in those tests had a U."}, "notes": ["The slab was started in the crystal's magnetic order, and no other was tried at the face.", "The band edges are the crystal's own, and leave out the face's states in the gap.", "The moments are sizes, for each element's outermost atoms, however deep those lie. Each is within a sphere whose radius is about 0.4 of its atom's shortest bond, so a change in that bond at the face changes the value by that alone.", "The cut breaks 2.8 Ca–F (2.26 Å), 2.8 Cr–F (1.92 Å) and 2.8 Sr–F (2.44 Å) bonds per nm², for the two new faces together.", "With a U, the d or f electrons at a face may have several states, and no other was sought.", "The slab is bare and stoichiometric. A learned potential (PET-OMat) chose its cut and starting positions, from which r²SCAN+U relaxed it, with its middle held. A reconstruction may have been missed.", "The remaining notes are on the crystal's structure and ground state.", "In our tests on five chlorides and bromides, the gap in r²SCAN with a U was up to 1.5 eV too narrow. We have tested no fluoride, whose gap may be several eV too narrow.", "r²SCAN+U can choose the wrong magnetic order, or give one to a crystal that really has none."], "caution": "The crystal's structure or ground state is in some doubt; see the notes after the results.", "values": {"surface_energy_J_per_m2": 0.71, "ionisation_energy_eV": 6.87, "electron_affinity_eV": 2.72, "ionisation_energy_hse06_eV": 8.05, "electron_affinity_hse06_eV": 2.11, "gap_at_face_eV": 2.25, "filled_surface_states_above_valence_top_eV": 0.25, "empty_surface_states_below_conduction_bottom_eV": 1.65, "tensile_surface_stress_averaged_over_directions_N_per_m": 0.1, "outer_atoms_move_out_from_slab_middle_A": {"F": -0.1}, "moment_within_spheres_of_topmost_atoms_μB": {"Cr": 2.32}, "their_moment_within_spheres_in_the_crystal_μB": {"Cr": 2.38}}, "structure": {"cell": {"a": 7.936, "b": 7.298, "c": 9.847}, "sites": [["Sr", "4c", 0.1967, 0.25, 0.1087], ["Ca", "4c", 0.3791, 0.25, 0.7562], ["Cr", "4c", 0.1833, 0.25, 0.4445], ["F", "4c", 0.1237, 0.25, 0.8606], ["F", "4c", 0.3927, 0.25, 0.3554], ["F", "4c", 0.4625, 0.25, 0.9769], ["F", "8d", 0.1152, 0.065, 0.3172], ["F", "8d", 0.2396, 0.5769, 0.0775]], "relaxed_in": "r²SCAN+U (U = 1 eV on Cr)", "starting_structure": "a calculated one from the Materials Project", "slab": {"atoms": 120, "thickness_A": 23.8, "surface_cell": {"a": 7.3, "b": 9.85, "gamma": 90.0}}}, "ground_state": {"method": "r²SCAN+U", "program": "dft", "energy_above_hull_meV_per_atom": 1, "magnetic_order": "ferromagnetic", "kind_of_order_is_decided_in_this_method": false}, "notes_on_the_results": {"notes": ["Another cut of this face gives 0.71 J/m².", "The remaining notes are on the crystal's structure and ground state.", "The magnetic order is undecided, since the lowest states are too close to rank with confidence."]}, "run_times": {"this_property": ["The learned potential PET-OMat, first guess at the structure, which DFT may not use (40 atoms): 10 s on 4 vCPUs (AMD EPYC).", "The learned potential PET-OMat, screening and relaxations of candidate slabs, 4 runs: from 82 s (at most 96 atoms, 1 face) to 14 min (at most 200 atoms, 7 faces) on 16 vCPUs (AMD EPYC), summing to 22 min.", "r²SCAN+U relaxation in a fixed cell, 8 runs (spin-polarised, cell with vacuum): from 83 s (80 atoms, 6 k-points, 6 steps) to 3.4 min (120 atoms, 6 k-points, 7 steps) on 16 vCPUs, summing to 21 min.", "r²SCAN+U single point, 5 runs (spin-polarised): from 52 s (40 atoms, 3×3×3 k-mesh) to 2.3 min (80 atoms, 9 k-points, cell with vacuum) on 4 vCPUs, summing to 7.5 min.", "r²SCAN+U single point, 10 runs (spin-polarised, cell with vacuum): from 44 s (80 atoms, 4 k-points) to 3.8 min (120 atoms, 9 k-points) on 16 vCPUs (Intel Xeon), summing to 18 min.", "r²SCAN+U single point with band energies, 5 runs (spin-polarised): from 28 s (40 atoms, 3×3×3 k-mesh, bands at 1 k-point) to 9.4 min (120 atoms, 9 k-points, bands at 16 k-points, cell with vacuum) on 16 vCPUs (Intel Xeon), summing to 24 min.", "r²SCAN+U single point with band energies (40 atoms, 12 k-points, bands at 1 k-point, spin-polarised): 71 s on 4 vCPUs (Intel Xeon).", "HSE06 single point with band energies (40 atoms, 12 k-points, bands at 5 k-points, spin-polarised): 81 s on 32 vCPUs (Intel Xeon).", "HSE06 single point, 4 runs (80 atoms, 4 k-points, spin-polarised, cell with vacuum): 4.2 to 7.5 min each on 16 vCPUs (Intel Xeon), summing to 26 min.", "Together these used 31 vCPU-hours.", "These runs were for 4 cuts of its faces together."]}}